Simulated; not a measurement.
{"material": "amorphous Al₀.₉Si₀.₁N₁.₀₃ on InAlAs₂", "family": "amorphous insulators on silicon, germanium and other cubic channels", "design": {"channel": "InAlAs2", "host": "Al", "guest": "Si", "share": 0.1, "nitrogen": 1}, "what": "one periodic stack of amorphous Al₀.₉Si₀.₁N₁.₀₃ and InAlAs₂(001), with two interfaces", "formula": "Al110In24As40N106Si9", "method": "A stack is periodic, with two abrupt interfaces on InAlAs₂(001), and has no native oxide, interlayer, hydrogen or fixed charge. Both of the channel's faces end in Al and In. The insulator has just enough extra anions to take the electrons of the faces' cut bonds. The channel is an unstrained, ordered cell of eight atoms, and not a random alloy. The insulator was melted and quenched between the faces by the learned potential PET-MAD, with every mass set to 25 u, under restraints that keep the channel whole, its back bonds free of anions, the anions apart and the film unpolarised. Then r²SCAN relaxed it for up to about eight steps at one k-point, with the channel's inner planes held, and lined up the two sides by the potentials at their atoms. The insulator's edges are medians over 6 cells of the glass alone, which PET-MAD quenched and r²SCAN relaxed. They are from PBE0 with 1/ε∞ of exact exchange, in one snapshot of PET-MAD's zero-point and 300 K vibrations. The channel's edges are HSE06's at r²SCAN's lattice, with the valence edge raised as spin–orbit coupling raises r²SCAN's. The code is our DFT code, but for the channel's lattice and spin–orbit shift and the glass's ε∞, which are VASP's.", "check_against_measurements": {"summary": "This method failed its check, against internal photoemission from one group on 12 channels and photoemission from seven groups on silicon. Between channels, a change in the insulator's conduction edge over the channel's valence edge was 0.68 eV off (root mean square), where 0.5 was allowed and predicting no change gives 0.70. A change of insulator was 0.69 eV off for electrons, against 0.64, and 0.87 for holes, against 0.92. Without silica, both were about twice as far off as predicting no change. Against internal photoemission, the conduction edges of insulators other than silica lay 0.5 eV too low on silicon, on average, and 0.5 eV too high on germanium. Barriers for holes were 0.7 eV too high on average, and Al₂O₃'s and HfO₂'s on silicon 0.9 to 2.3 eV too high. Nine of the alloy channels weren't compared, SiGe among them. The channel's gap, which the barrier for electrons subtracts, is unchecked, as are the density, the permittivity and the bonds.", "properties": {}}, "caveats": ["The potential feels no long-range field, and it sets where the ions near the interface end up, and so the interface's dipole. Melting eight pairs again in r²SCAN moved their mean barriers by up to 0.7 eV, and the standard errors leave that out.", "A stack has a gap if r²SCAN gives it over 0.3 eV at its one k-point. The others are averaged in, and the mean is unsound if they are the majority.", "By our own rule, a cell is partly crystallised if its cations' strongest Bragg peak is over half a perfect crystal's. Glassy ones have 0.15 to 0.4 of it, and some lie between.", "The hybrid's gaps of these glasses can miss those of real films by about 2 eV either way. Silica's is 9.9 eV against a measured 8.9 (Afanas'ev and Stesmans, 2000)."], "this_stack": {"electron_barrier_ev": 1.343, "hole_barrier_ev": 1.03, "r2scan_gap_at_one_k_point_ev": 1.153}, "mean_of_all_stacks": {"electron_barrier_ev": 0.918, "hole_barrier_ev": 1.457, "percent_with_a_gap": 90.0}, "partly_crystallised": false, "strongest_bragg_peak_of_the_cations": 0.119, "mean_atom_of_the_channel_faces": {"bonds_to_insulator_anions": 1.875, "bonds_to_insulator_cations": 0.562, "bonds_along_the_face": 0.0, "share_with_under_four_bonds": 0.125}, "largest_force_left_ev_angstrom": 0.093, "quench_ps": 13.8, "structure_from_learned_potential": {"lattice_angstrom": [[11.771, 0.0, 0.0], [0.0, 11.771, 0.0], [0.0, 0.0, 34.249]], "sites_fractional": [["Al", 0.0047, 0.0014, 0.4289], ["In", 0.205, 0.2027, 0.4149], ["Al", 0.0044, 0.4592, 0.4391], ["In", 0.2568, 0.7732, 0.4433], ["Al", 0.4622, 0.0132, 0.4299], ["In", 0.7136, 0.1961, 0.4282], ["Al", 0.5039, 0.4919, 0.4268], ["In", 0.7177, 0.7195, 0.423], ["As", 0.0997, 0.3696, 0.383], ["As", 0.3747, 0.1184, 0.377], ["As", 0.1149, 0.8622, 0.3899], ["As", 0.3818, 0.6347, 0.3925], ["As", 0.6183, 0.3635, 0.3862], ["As", 0.8822, 0.1205, 0.3852], ["As", 0.5965, 0.8764, 0.3895], ["As", 0.897, 0.617, 0.3925], ["Al", 0.9883, 0.2445, 0.3413], ["In", 0.2366, 0.983, 0.3414], ["Al", 0.9979, 0.7449, 0.3454], ["In", 0.2513, 0.5042, 0.3463], ["Al", 0.4995, 0.2503, 0.3416], ["In", 0.7436, 0.9916, 0.3444], ["Al", 0.4933, 0.7477, 0.3446], ["In", 0.7551, 0.4992, 0.3456], ["As", 0.1142, 0.125, 0.3007], ["As", 0.3858, 0.375, 0.3007], ["As", 0.1142, 0.625, 0.3007], ["As", 0.3858, 0.875, 0.3007], ["As", 0.6142, 0.125, 0.3007], ["As", 0.8858, 0.375, 0.3007], ["As", 0.6142, 0.625, 0.3007], ["As", 0.8858, 0.875, 0.3007], ["Al", 0.0, 0.0, 0.2578], ["In", 0.25, 0.25, 0.2578], ["Al", 0.0, 0.5, 0.2578], ["In", 0.25, 0.75, 0.2578], ["Al", 0.5, 0.0, 0.2578], ["In", 0.75, 0.25, 0.2578], ["Al", 0.5, 0.5, 0.2578], ["In", 0.75, 0.75, 0.2578], ["As", 0.1142, 0.375, 0.2148], ["As", 0.3858, 0.125, 0.2148], ["As", 0.1142, 0.875, 0.2148], ["As", 0.3858, 0.625, 0.2148], ["As", 0.6142, 0.375, 0.2148], ["As", 0.8858, 0.125, 0.2148], ["As", 0.6142, 0.875, 0.2148], ["As", 0.8858, 0.625, 0.2148], ["Al", 0.0, 0.25, 0.1718], ["In", 0.25, 0.0, 0.1718], ["Al", 0.0, 0.75, 0.1718], ["In", 0.25, 0.5, 0.1718], ["Al", 0.5, 0.25, 0.1718], ["In", 0.75, 0.0, 0.1718], ["Al", 0.5, 0.75, 0.1718], ["In", 0.75, 0.5, 0.1718], ["As", 0.1142, 0.125, 0.1289], ["As", 0.3858, 0.375, 0.1289], ["As", 0.1142, 0.625, 0.1289], ["As", 0.3858, 0.875, 0.1289], ["As", 0.6142, 0.125, 0.1289], ["As", 0.8858, 0.375, 0.1289], ["As", 0.6142, 0.625, 0.1289], ["As", 0.8858, 0.875, 0.1289], ["Al", 0.9978, 0.9992, 0.088], ["In", 0.2451, 0.2555, 0.0847], ["Al", 0.9975, 0.5062, 0.0854], ["In", 0.2484, 0.753, 0.0816], ["Al", 0.4918, 0.006, 0.0846], ["In", 0.7472, 0.2517, 0.0865], ["Al", 0.497, 0.5022, 0.0834], ["In", 0.7494, 0.7542, 0.0837], ["As", 0.111, 0.3858, 0.0405], ["As", 0.3635, 0.1185, 0.0406], ["As", 0.0897, 0.8755, 0.0397], ["As", 0.394, 0.6404, 0.0356], ["As", 0.5973, 0.3566, 0.0426], ["As", 0.8982, 0.1326, 0.0466], ["As", 0.6131, 0.8889, 0.0393], ["As", 0.8968, 0.6369, 0.0411], ["Al", 0.0047, 0.254, 0.997], ["In", 0.184, 0.0325, 0.9988], ["Al", 0.9934, 0.7713, 0.9827], ["In", 0.2679, 0.4888, 0.9989], ["Al", 0.4565, 0.2443, 0.9917], ["In", 0.762, 0.0174, 0.0032], ["Al", 0.515, 0.7698, 0.9877], ["In", 0.7508, 0.4882, 0.0168], ["N", 0.5512, 0.7968, 0.4928], ["N", 0.5972, 0.0021, 0.6033], ["Al", 0.4196, 0.0113, 0.9382], ["Si", 0.5557, 0.7935, 0.9159], ["Al", 0.0408, 0.6254, 0.688], ["Al", 0.6611, 0.6976, 0.6047], ["N", 0.2904, 0.4269, 0.5299], ["N", 0.8739, 0.7877, 0.9444], ["Al", 0.8963, 0.8037, 0.4827], ["Al", 0.1698, 0.6506, 0.9144], ["Al", 0.1032, 0.4357, 0.9064], ["Al", 0.4479, 0.2568, 0.6186], ["N", 0.2697, 0.7455, 0.8877], ["Al", 0.9407, 0.8945, 0.825], ["Al", 0.4058, 0.7092, 0.6538], ["Al", 0.452, 0.6828, 0.5667], ["N", 0.8931, 0.934, 0.4569], ["Al", 0.758, 0.6572, 0.9395], ["Al", 0.3451, 0.386, 0.9282], ["N", 0.8789, 0.9869, 0.5953], ["Al", 0.473, 0.9291, 0.7106], ["N", 0.3309, 0.2277, 0.7296], ["N", 0.2097, 0.1082, 0.5305], ["Si", 0.659, 0.3983, 0.7193], ["Al", 0.3556, 0.5915, 0.7919], ["N", 0.538, 0.4376, 0.6914], ["Si", 0.8335, 0.3969, 0.9383], ["Si", 0.2799, 0.8545, 0.5846], ["Al", 0.1531, 0.712, 0.833], ["N", 0.5057, 0.2894, 0.5224], ["N", 0.1792, 0.4049, 0.6171], ["Al", 0.8572, 0.8751, 0.6375], ["Al", 0.4611, 0.9863, 0.5798], ["Al", 0.6137, 0.065, 0.6521], ["N", 0.7079, 0.7916, 0.5628], ["N", 0.4711, 0.0458, 0.5285], ["Al", 0.607, 0.5459, 0.788], ["N", 0.3545, 0.5513, 0.8436], ["Al", 0.4532, 0.206, 0.8975], ["Al", 0.1074, 0.7765, 0.6242], ["Al", 0.757, 0.5302, 0.4902], ["N", 0.7718, 0.1616, 0.8119], ["N", 0.3551, 0.0029, 0.6895], ["N", 0.1214, 0.3605, 0.7696], ["Al", 0.7206, 0.9532, 0.5757], ["Al", 0.9505, 0.3407, 0.8651], ["N", 0.8165, 0.9171, 0.7918], ["Al", 0.6473, 0.8143, 0.6851], ["Al", 0.4691, 0.2564, 0.4679], ["Al", 0.2682, 0.8439, 0.9323], ["N", 0.0689, 0.1505, 0.9597], ["Al", 0.684, 0.2689, 0.6487], ["N", 0.5872, 0.4726, 0.8361], ["N", 0.1974, 0.6872, 0.4934], ["Al", 0.8417, 0.0334, 0.4959], ["Al", 0.6018, 0.3563, 0.561], ["Al", 0.1924, 0.5401, 0.51], ["N", 0.9473, 0.4401, 0.9083], ["N", 0.0676, 0.5509, 0.546], ["Al", 0.8211, 0.5522, 0.7969], ["Al", 0.2669, 0.3576, 0.4796], ["Al", 0.7951, 0.621, 0.7257], ["N", 0.7107, 0.9652, 0.5175], ["N", 0.9158, 0.1901, 0.8808], ["N", 0.1073, 0.3675, 0.8578], ["N", 0.1262, 0.5948, 0.7929], ["Al", 0.1901, 0.1324, 0.9231], ["N", 0.8886, 0.4432, 0.4764], ["N", 0.9402, 0.4152, 0.6132], ["N", 0.5102, 0.1491, 0.9503], ["Al", 0.2922, 0.038, 0.8511], ["Al", 0.7606, 0.2003, 0.8632], ["N", 0.3193, 0.2073, 0.4729], ["N", 0.5139, 0.6482, 0.6138], ["Al", 0.4766, 0.2582, 0.7092], ["Al", 0.2251, 0.2638, 0.8584], ["N", 0.7875, 0.0637, 0.9429], ["Al", 0.2519, 0.0604, 0.4805], ["N", 0.1154, 0.9248, 0.6495], ["Al", 0.1202, 0.9722, 0.7848], ["Al", 0.0125, 0.4223, 0.5158], ["Si", 0.5474, 0.6539, 0.4897], ["N", 0.7606, 0.1752, 0.4904], ["N", 0.7337, 0.3219, 0.9065], ["N", 0.7364, 0.7741, 0.6445], ["N", 0.2887, 0.2492, 0.9087], ["N", 0.4682, 0.8745, 0.7624], ["Al", 0.2995, 0.3774, 0.5825], ["Si", 0.3773, 0.6863, 0.8599], ["Al", 0.0976, 0.7168, 0.5338], ["Al", 0.2898, 0.3198, 0.7726], ["N", 0.7674, 0.6175, 0.8871], ["Al", 0.7981, 0.4391, 0.5858], ["N", 0.8883, 0.6634, 0.7671], ["Al", 0.6618, 0.1681, 0.9302], ["Al", 0.2739, 0.937, 0.6518], ["Al", 0.8513, 0.2195, 0.6962], ["N", 0.6983, 0.6613, 0.8082], ["N", 0.731, 0.4253, 0.5314], ["Al", 0.9956, 0.7939, 0.9067], ["Al", 0.9149, 0.1647, 0.9367], ["N", 0.0442, 0.6607, 0.8769], ["N", 0.3217, 0.7426, 0.8121], ["N", 0.2754, 0.9801, 0.8026], ["Al", 0.9456, 0.1395, 0.5702], ["N", 0.2198, 0.5048, 0.9314], ["Al", 0.8502, 0.6587, 0.639], ["N", 0.2924, 0.7872, 0.6288], ["N", 0.1176, 0.7722, 0.9463], ["N", 0.9698, 0.0409, 0.5286], ["N", 0.9384, 0.9244, 0.8797], ["N", 0.6201, 0.1501, 0.8781], ["N", 0.6012, 0.2797, 0.7419], ["N", 0.1326, 0.0109, 0.7333], ["N", 0.5317, 0.2049, 0.6586], ["Al", 0.2143, 0.1133, 0.5848], ["N", 0.1253, 0.4312, 0.4747], ["N", 0.309, 0.993, 0.5995], ["N", 0.3494, 0.9391, 0.4629], ["N", 0.3312, 0.2202, 0.5855], ["N", 0.3387, 0.2963, 0.8232], ["Al", 0.0023, 0.0313, 0.6404], ["N", 0.1104, 0.0939, 0.4551], ["Si", 0.8558, 0.0604, 0.788], ["N", 0.7616, 0.1355, 0.6609], ["Al", 0.9939, 0.9087, 0.5598], ["N", 0.7639, 0.3546, 0.6863], ["N", 0.4212, 0.0379, 0.8809], ["Al", 0.0595, 0.904, 0.7023], ["N", 0.7667, 0.717, 0.4866], ["Al", 0.5731, 0.0071, 0.8733], ["N", 0.8847, 0.578, 0.6824], ["N", 0.9711, 0.2712, 0.5304], ["N", 0.4151, 0.4093, 0.46], ["Al", 0.4846, 0.5001, 0.6415], ["N", 0.4881, 0.6075, 0.7605], ["N", 0.9914, 0.0473, 0.808], ["Al", 0.6424, 0.6371, 0.8568], ["N", 0.4936, 0.7788, 0.69], ["Al", 0.7062, 0.2018, 0.7674], ["N", 0.9125, 0.4636, 0.8286], ["N", 0.8232, 0.1221, 0.7401], ["Al", 0.7685, 0.7749, 0.7781], ["Al", 0.1774, 0.5083, 0.7518], ["Al", 0.0534, 0.3034, 0.629], ["Al", 0.0684, 0.1456, 0.5074], ["Al", 0.825, 0.3104, 0.5073], ["N", 0.6174, 0.5724, 0.4565], ["N", 0.4579, 0.4033, 0.5993], ["Al", 0.0088, 0.0752, 0.8609], ["Al", 0.5368, 0.7419, 0.7428], ["Si", 0.6834, 0.8191, 0.5141], ["N", 0.0699, 0.8243, 0.8051], ["N", 0.6281, 0.9695, 0.6949], ["Al", 0.0685, 0.4504, 0.8124], ["N", 0.882, 0.291, 0.9673], ["N", 0.1414, 0.8301, 0.5698], ["N", 0.6949, 0.7458, 0.7302], ["Al", 0.8019, 0.918, 0.9156], ["N", 0.1068, 0.622, 0.6367], ["N", 0.3593, 0.5622, 0.6693], ["N", 0.438, 0.851, 0.9452], ["N", 0.4849, 0.5864, 0.526], ["N", 0.9533, 0.7793, 0.53], ["N", 0.7773, 0.513, 0.9591], ["Al", 0.0819, 0.3473, 0.7191], ["N", 0.2621, 0.0015, 0.9429], ["Al", 0.0651, 0.5136, 0.5995], ["N", 0.7831, 0.5944, 0.5943], ["Al", 0.4293, 0.415, 0.8452], ["N", 0.3802, 0.3682, 0.9788], ["Al", 0.2134, 0.5173, 0.6576], ["N", 0.6184, 0.7177, 0.9527], ["N", 0.0628, 0.1528, 0.6084], ["N", 0.3968, 0.8258, 0.5551], ["N", 0.72, 0.4943, 0.7514], ["N", 0.989, 0.2912, 0.6814], ["Al", 0.7781, 0.0217, 0.7007], ["N", 0.6967, 0.3286, 0.6009], ["N", 0.0656, 0.753, 0.7158], ["N", 0.9116, 0.9565, 0.68], ["N", 0.1617, 0.1071, 0.8686], ["Al", 0.8574, 0.7161, 0.5676], ["Al", 0.4394, 0.4392, 0.5143], ["N", 0.1219, 0.4922, 0.7019], ["Al", 0.2684, 0.083, 0.7236], ["N", 0.9428, 0.7647, 0.612], ["Al", 0.6135, 0.0943, 0.5034], ["Al", 0.4259, 0.5202, 0.7191], ["Al", 0.6202, 0.4098, 0.8846], ["N", 0.5537, 0.1257, 0.4527], ["N", 0.4739, 0.3674, 0.8955], ["N", 0.5124, 0.7157, 0.8754], ["N", 0.6498, 0.8962, 0.898], ["Al", 0.4329, 0.8991, 0.5077], ["N", 0.3244, 0.4706, 0.7561], ["Al", 0.0343, 0.7142, 0.7669], ["Al", 0.91, 0.5655, 0.8751], ["Si", 0.3582, 0.8684, 0.792], ["Al", 0.8919, 0.4266, 0.6668], ["Al", 0.3728, 0.1773, 0.5339]]}, "structure_after_r2scan": {"lattice_angstrom": [[11.771, 0.0, 0.0], [0.0, 11.771, 0.0], [0.0, 0.0, 34.249]], "sites_fractional": [["Al", 0.0112, 0.0012, 0.4301], ["In", 0.211, 0.2043, 0.4165], ["Al", 0.0123, 0.4603, 0.4404], ["In", 0.2633, 0.7738, 0.4449], ["Al", 0.4693, 0.0125, 0.4307], ["In", 0.7191, 0.1967, 0.4294], ["Al", 0.5102, 0.4929, 0.4277], ["In", 0.7245, 0.7208, 0.4243], ["As", 0.104, 0.3693, 0.3839], ["As", 0.3785, 0.119, 0.3784], ["As", 0.1198, 0.8615, 0.3908], ["As", 0.3867, 0.6358, 0.3935], ["As", 0.6224, 0.3629, 0.3869], ["As", 0.887, 0.121, 0.3863], ["As", 0.6013, 0.8756, 0.3904], ["As", 0.9018, 0.6182, 0.3934], ["Al", 0.9909, 0.2459, 0.3416], ["In", 0.2392, 0.9852, 0.342], ["Al", 0.0002, 0.7471, 0.3455], ["In", 0.2538, 0.5059, 0.3467], ["Al", 0.5007, 0.2511, 0.342], ["In", 0.7461, 0.9939, 0.345], ["Al", 0.4958, 0.7497, 0.3447], ["In", 0.7574, 0.501, 0.3459], ["As", 0.1142, 0.125, 0.3007], ["As", 0.3858, 0.375, 0.3007], ["As", 0.1142, 0.625, 0.3007], ["As", 0.3858, 0.875, 0.3007], ["As", 0.6142, 0.125, 0.3007], ["As", 0.8858, 0.375, 0.3007], ["As", 0.6142, 0.625, 0.3007], ["As", 0.8858, 0.875, 0.3007], ["Al", 0.0, 0.0, 0.2578], ["In", 0.25, 0.25, 0.2578], ["Al", 0.0, 0.5, 0.2578], ["In", 0.25, 0.75, 0.2578], ["Al", 0.5, 0.0, 0.2578], ["In", 0.75, 0.25, 0.2578], ["Al", 0.5, 0.5, 0.2578], ["In", 0.75, 0.75, 0.2578], ["As", 0.1142, 0.375, 0.2148], ["As", 0.3858, 0.125, 0.2148], ["As", 0.1142, 0.875, 0.2148], ["As", 0.3858, 0.625, 0.2148], ["As", 0.6142, 0.375, 0.2148], ["As", 0.8858, 0.125, 0.2148], ["As", 0.6142, 0.875, 0.2148], ["As", 0.8858, 0.625, 0.2148], ["Al", 0.0, 0.25, 0.1718], ["In", 0.25, 0.0, 0.1718], ["Al", 0.0, 0.75, 0.1718], ["In", 0.25, 0.5, 0.1718], ["Al", 0.5, 0.25, 0.1718], ["In", 0.75, 0.0, 0.1718], ["Al", 0.5, 0.75, 0.1718], ["In", 0.75, 0.5, 0.1718], ["As", 0.1142, 0.125, 0.1289], ["As", 0.3858, 0.375, 0.1289], ["As", 0.1142, 0.625, 0.1289], ["As", 0.3858, 0.875, 0.1289], ["As", 0.6142, 0.125, 0.1289], ["As", 0.8858, 0.375, 0.1289], ["As", 0.6142, 0.625, 0.1289], ["As", 0.8858, 0.875, 0.1289], ["Al", 0.9983, 0.9986, 0.0878], ["In", 0.2474, 0.2539, 0.0849], ["Al", 0.9982, 0.505, 0.0853], ["In", 0.2506, 0.7514, 0.082], ["Al", 0.4939, 0.0048, 0.0846], ["In", 0.7475, 0.2518, 0.0866], ["Al", 0.4978, 0.502, 0.0831], ["In", 0.7495, 0.7543, 0.0842], ["As", 0.114, 0.3851, 0.0413], ["As", 0.3683, 0.1187, 0.041], ["As", 0.093, 0.8729, 0.0407], ["As", 0.3976, 0.6424, 0.036], ["As", 0.5996, 0.3567, 0.0425], ["As", 0.9, 0.1336, 0.0472], ["As", 0.6165, 0.8886, 0.0397], ["As", 0.9005, 0.6408, 0.042], ["Al", 0.0108, 0.2516, 0.998], ["In", 0.1894, 0.0311, 1.0], ["Al", 0.0021, 0.7715, 0.9829], ["In", 0.2723, 0.4874, 0.9997], ["Al", 0.4642, 0.2444, 0.9923], ["In", 0.7674, 0.0154, 0.003], ["Al", 0.5228, 0.7703, 0.9882], ["In", 0.7548, 0.4896, 0.0175], ["N", 0.5604, 0.7989, 0.4944], ["N", 0.6065, 0.001, 0.6045], ["Al", 0.4292, 0.0113, 0.9391], ["Si", 0.5665, 0.792, 0.9167], ["Al", 0.0527, 0.623, 0.689], ["Al", 0.6716, 0.6962, 0.6061], ["N", 0.2999, 0.4302, 0.5314], ["N", 0.8839, 0.7886, 0.9459], ["Al", 0.9049, 0.801, 0.4834], ["Al", 0.1796, 0.6497, 0.9156], ["Al", 0.1125, 0.4337, 0.9075], ["Al", 0.4597, 0.2549, 0.6186], ["N", 0.2822, 0.7429, 0.8901], ["Al", 0.9524, 0.8923, 0.8258], ["Al", 0.4165, 0.7081, 0.6545], ["Al", 0.4636, 0.6854, 0.5672], ["N", 0.9015, 0.9329, 0.4588], ["Al", 0.769, 0.658, 0.9405], ["Al", 0.3546, 0.385, 0.9296], ["N", 0.8897, 0.9844, 0.5968], ["Al", 0.4837, 0.9258, 0.7114], ["N", 0.3413, 0.2254, 0.7305], ["N", 0.2174, 0.1075, 0.5315], ["Si", 0.67, 0.3949, 0.7201], ["Al", 0.3694, 0.5889, 0.7936], ["N", 0.5494, 0.4365, 0.6926], ["Si", 0.8423, 0.3962, 0.9393], ["Si", 0.2891, 0.8551, 0.5853], ["Al", 0.163, 0.7083, 0.8334], ["N", 0.5147, 0.2912, 0.5233], ["N", 0.1902, 0.4037, 0.6185], ["Al", 0.8678, 0.8716, 0.6384], ["Al", 0.4701, 0.9863, 0.5807], ["Al", 0.6236, 0.0631, 0.6534], ["N", 0.7174, 0.7913, 0.5644], ["N", 0.4806, 0.047, 0.5298], ["Al", 0.6184, 0.5422, 0.789], ["N", 0.3644, 0.5485, 0.8454], ["Al", 0.4615, 0.2046, 0.8979], ["Al", 0.117, 0.7753, 0.6251], ["Al", 0.7647, 0.532, 0.4907], ["N", 0.7799, 0.1543, 0.8126], ["N", 0.3658, 0.9997, 0.6906], ["N", 0.1324, 0.3583, 0.7709], ["Al", 0.7308, 0.9533, 0.577], ["Al", 0.9604, 0.3394, 0.8661], ["N", 0.8283, 0.9124, 0.7927], ["Al", 0.6583, 0.8119, 0.6865], ["Al", 0.4775, 0.2577, 0.4685], ["Al", 0.2783, 0.8426, 0.9335], ["N", 0.0773, 0.1501, 0.9613], ["Al", 0.6955, 0.2661, 0.6487], ["N", 0.5975, 0.4692, 0.8376], ["N", 0.2046, 0.6885, 0.4953], ["Al", 0.85, 0.034, 0.4969], ["Al", 0.6134, 0.3552, 0.561], ["Al", 0.2003, 0.5412, 0.5113], ["N", 0.9569, 0.4377, 0.9097], ["N", 0.076, 0.5514, 0.5476], ["Al", 0.8319, 0.5478, 0.7974], ["Al", 0.2759, 0.3603, 0.4805], ["Al", 0.8053, 0.6176, 0.7266], ["N", 0.7197, 0.9659, 0.5193], ["N", 0.9249, 0.189, 0.8815], ["N", 0.1171, 0.3664, 0.8592], ["N", 0.1343, 0.5919, 0.7942], ["Al", 0.1994, 0.1308, 0.9242], ["N", 0.8972, 0.4455, 0.4778], ["N", 0.951, 0.4134, 0.6144], ["N", 0.5196, 0.1485, 0.9519], ["Al", 0.3025, 0.0383, 0.8518], ["Al", 0.7703, 0.1967, 0.8633], ["N", 0.3274, 0.2093, 0.475], ["N", 0.5237, 0.648, 0.6147], ["Al", 0.4869, 0.256, 0.7095], ["Al", 0.2343, 0.2624, 0.8599], ["N", 0.796, 0.0632, 0.9432], ["Al", 0.259, 0.0616, 0.4813], ["N", 0.126, 0.9232, 0.6509], ["Al", 0.1316, 0.9694, 0.7858], ["Al", 0.0209, 0.4234, 0.5169], ["Si", 0.5565, 0.6563, 0.4899], ["N", 0.768, 0.1756, 0.4917], ["N", 0.7422, 0.3193, 0.9086], ["N", 0.747, 0.771, 0.6462], ["N", 0.2967, 0.2489, 0.9106], ["N", 0.4788, 0.872, 0.7637], ["Al", 0.3108, 0.3778, 0.5834], ["Si", 0.388, 0.6834, 0.8616], ["Al", 0.105, 0.7168, 0.5355], ["Al", 0.301, 0.3174, 0.7738], ["N", 0.7802, 0.6197, 0.8885], ["Al", 0.8088, 0.4378, 0.5864], ["N", 0.8989, 0.6595, 0.768], ["Al", 0.6707, 0.1692, 0.9307], ["Al", 0.2841, 0.9355, 0.6524], ["Al", 0.8617, 0.2169, 0.6968], ["N", 0.7104, 0.6564, 0.8095], ["N", 0.7394, 0.4274, 0.5324], ["Al", 0.0053, 0.7924, 0.9071], ["Al", 0.9228, 0.1644, 0.9371], ["N", 0.055, 0.6594, 0.8782], ["N", 0.3324, 0.7396, 0.8138], ["N", 0.2864, 0.9763, 0.8043], ["Al", 0.9555, 0.1426, 0.5711], ["N", 0.2267, 0.5036, 0.9334], ["Al", 0.861, 0.6557, 0.6404], ["N", 0.3023, 0.7855, 0.6292], ["N", 0.1268, 0.7717, 0.9478], ["N", 0.9771, 0.0431, 0.5299], ["N", 0.9487, 0.9232, 0.8807], ["N", 0.6289, 0.1506, 0.8788], ["N", 0.6115, 0.276, 0.7426], ["N", 0.1439, 0.0082, 0.7345], ["N", 0.5426, 0.204, 0.6592], ["Al", 0.2243, 0.1132, 0.5854], ["N", 0.1336, 0.433, 0.4761], ["N", 0.3183, 0.9931, 0.6008], ["N", 0.3566, 0.9402, 0.4642], ["N", 0.3415, 0.2201, 0.5861], ["N", 0.349, 0.2928, 0.825], ["Al", 0.0118, 0.0283, 0.6409], ["N", 0.1167, 0.094, 0.4563], ["Si", 0.8664, 0.0558, 0.7882], ["N", 0.7714, 0.133, 0.662], ["Al", 0.0027, 0.9106, 0.5601], ["N", 0.7743, 0.3518, 0.687], ["N", 0.4301, 0.0385, 0.8825], ["Al", 0.0707, 0.9015, 0.7031], ["N", 0.7737, 0.7164, 0.4884], ["Al", 0.5822, 0.0075, 0.874], ["N", 0.8963, 0.5751, 0.6838], ["N", 0.9791, 0.2724, 0.5318], ["N", 0.4231, 0.4107, 0.4614], ["Al", 0.4954, 0.4992, 0.6424], ["N", 0.4997, 0.6051, 0.762], ["N", 0.0018, 0.0448, 0.8089], ["Al", 0.6543, 0.6323, 0.858], ["N", 0.5043, 0.7758, 0.6915], ["Al", 0.7143, 0.195, 0.768], ["N", 0.9224, 0.4612, 0.8299], ["N", 0.8337, 0.1193, 0.7409], ["Al", 0.7797, 0.7702, 0.7792], ["Al", 0.1887, 0.506, 0.7534], ["Al", 0.0645, 0.3022, 0.6301], ["Al", 0.0765, 0.1459, 0.5083], ["Al", 0.8331, 0.3118, 0.508], ["N", 0.6252, 0.5737, 0.4567], ["N", 0.4695, 0.4025, 0.6005], ["Al", 0.0188, 0.0745, 0.8615], ["Al", 0.5479, 0.7389, 0.744], ["Si", 0.6925, 0.8199, 0.5157], ["N", 0.0811, 0.8219, 0.8061], ["N", 0.6383, 0.9675, 0.6964], ["Al", 0.078, 0.448, 0.8133], ["N", 0.8893, 0.2901, 0.9688], ["N", 0.1497, 0.8314, 0.571], ["N", 0.7053, 0.7422, 0.7315], ["Al", 0.8116, 0.9175, 0.9156], ["N", 0.1187, 0.6206, 0.6381], ["N", 0.3707, 0.5611, 0.6706], ["N", 0.4482, 0.8506, 0.9464], ["N", 0.496, 0.5887, 0.5266], ["N", 0.9613, 0.7799, 0.5314], ["N", 0.7892, 0.5137, 0.9605], ["Al", 0.094, 0.3451, 0.7201], ["N", 0.2714, 0.0001, 0.945], ["Al", 0.0759, 0.5123, 0.6008], ["N", 0.7931, 0.5929, 0.5958], ["Al", 0.439, 0.4125, 0.8467], ["N", 0.3883, 0.3692, 0.9806], ["Al", 0.2249, 0.5158, 0.6587], ["N", 0.6296, 0.7189, 0.9546], ["N", 0.0722, 0.1514, 0.6096], ["N", 0.4065, 0.8279, 0.5562], ["N", 0.732, 0.4891, 0.7528], ["N", 0.9995, 0.2905, 0.6828], ["Al", 0.7893, 0.0189, 0.7011], ["N", 0.7097, 0.3227, 0.6004], ["N", 0.0793, 0.7501, 0.7172], ["N", 0.922, 0.9526, 0.681], ["N", 0.1715, 0.1055, 0.87], ["Al", 0.8668, 0.7155, 0.5691], ["Al", 0.4488, 0.4415, 0.5152], ["N", 0.1343, 0.4903, 0.7034], ["Al", 0.2783, 0.081, 0.7239], ["N", 0.9534, 0.7612, 0.6137], ["Al", 0.6215, 0.0939, 0.5045], ["Al", 0.4368, 0.519, 0.7202], ["Al", 0.6289, 0.4035, 0.8853], ["N", 0.5607, 0.1249, 0.4539], ["N", 0.4833, 0.3652, 0.8973], ["N", 0.5237, 0.7107, 0.8772], ["N", 0.6587, 0.8962, 0.8988], ["Al", 0.4414, 0.901, 0.5087], ["N", 0.336, 0.4693, 0.758], ["Al", 0.0446, 0.7113, 0.7678], ["Al", 0.9206, 0.564, 0.876], ["Si", 0.3688, 0.8651, 0.7931], ["Al", 0.9028, 0.4239, 0.6677], ["Al", 0.3807, 0.1787, 0.5337]]}, "definitions": "The barrier for holes is the channel's valence edge less the insulator's, and that for electrons is the insulator's conduction edge less the channel's. By our own rule, the glass's valence edge passes over one filled level for every 20 anions, which in oxides usually puts it 0.2 to 0.7 eV under the highest, and with nitrogen can put it further. Its conduction edge passes over up to as many empty levels that are spread over fewer than ten atoms.", "run_times": ["r²SCAN and HSE06 on the channel's crystal in our DFT code (8 atoms): 322 s on 16 vCPUs (Intel Xeon).", "melt, quench and vibrations of the glass with PET-MAD, 6 runs (132 atoms): 1,127 to 1,235 s each on 4 vCPUs (Intel Xeon).", "r²SCAN relaxation of the glass in our DFT code, 6 runs (132 atoms): 92 to 486 s each on 16 vCPUs (AMD EPYC, Intel Xeon).", "levels of the glass in our DFT code, once with HSE06 and twice with dielectric-dependent PBE0, 6 runs (132 atoms): 131 to 229 s each on 16 vCPUs (AMD EPYC, Intel Xeon).", "melt and quench of the insulator on the channel with PET-MAD, 10 runs (289 atoms): 1,170 to 1,772 s each on 16 vCPUs (AMD EPYC, Intel Xeon).", "r²SCAN relaxation of the stack in our DFT code, 10 runs (289 atoms): 226 to 484 s each on 16 vCPUs (Intel Xeon)."]}